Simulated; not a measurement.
{"formula": "Sr2MgGe2O7", "space_group": "P-42_1m", "property": "point defect", "of": {"defect": "F on O's site", "site": ["O", "4e", 0.3615, 0.8615, 0.7261]}, "method": {"name": "HSE06 supercell at one k-point, with the atoms held where r²SCAN left them after a search in PBEsol, and corrected for its size", "program": "VASP 6.6.1, with our DFT code for the band gap and the permittivities, and pydefect 0.10.1 for the correction", "known_error": "Twenty donors' levels were 0.13 eV from measured ones on average, but the eight deeper than 0.1 eV were 0.3 off and the worst 1.2."}, "notes": ["Only the nearest neighbours are listed, so longer bonds may be left out.", "The remaining notes are on the crystal's structure and ground state.", "The gap in r²SCAN is typically 20 to 30% too narrow, by our tests."], "caution": "Some of these results are doubtful; see the notes after them.", "values": {"host_band_gap_eV": 5.49, "stable_charges": [1, -1], "transition_levels": [{"charges": "+1/-1", "above_valence_band_eV": 4.05, "below_conduction_band_eV": 1.44}]}, "structure": {"cell": {"a": 8.175, "c": 5.318}, "sites": [["Sr", "4e", 0.1652, 0.6652, 0.4917], ["Mg", "2a", 0, 0, 0], ["Ge", "4e", 0.3572, 0.8572, 0.0505], ["O", "2c", 0, 0.5, 0.817], ["O", "4e", 0.3615, 0.8615, 0.7261], ["O", "8f", 0.0816, 0.1783, 0.7949]], "relaxed_in": "r²SCAN", "starting_structure": "a calculated one from the Materials Project"}, "ground_state": {"method": "r²SCAN", "program": "our DFT code", "energy_above_hull_meV_per_atom": 0, "magnetic_order": "none"}, "notes_on_the_results": {"notes": ["Charges from +1 to −1 were calculated, in a supercell of 48 atoms whose images lie 9.8 Å apart. There, at one mean-value k-point, away from Γ, VASP relaxed 13 defect structures with PBEsol, and then, with r²SCAN, the best at each charge that the defect held. A relaxation stops, often at its first step in the second functional, once it is predicted to gain under 4 meV more in the first or 8 meV in the second, and that gain is counted. One that runs out of steps may have up to 50 meV left. The size correction (after Kumagai and Oba) uses a static permittivity of 7.1 to 9.6 by axis. Of three sites it is on the one that is lowest at a charge of +1, by 0.04 and 0.96 eV in PBEsol. Its other charges were started only there, and on another site its levels may differ.", "VASP then ran HSE06 on three of the defect's structures and on the perfect cell, with the atoms held. Those are the states that were stable in r²SCAN or might become so, and the hybrid hasn't tested any other charge. The valence-band top is the perfect cell's highest level, moved by r²SCAN's step from its k-point to the true top, and the gap of 5.5 eV is HSE06's by our DFT code.", "As the Fermi level rises through the gap, the defect's charge goes from +1 to −1. (+1/−1) lies 4.05 eV above the valence-band top and 1.44 eV below the conduction-band bottom. It takes more than one electron at once (negative U), and there the charge 0 lies 0.29 eV higher.", "Counting from the valence-band top, the study from r²SCAN's energies, in the same gap, has (+1/−1) at 3.97 eV.", "At a charge of +1, it has 1 Ge at 1.82 Å and 1 Sr at 2.67 Å, where O had 1 Ge at 1.73 Å and 1 Sr at 2.59 Å. At a charge of −1, it has 1 Mg at 2.09 Å and 2 Sr at 2.40 to 2.52 Å, where O had 1 Ge at 1.73 Å and 1 Sr at 2.59 Å (of which 1 Ge is now 2.73 Å away), and lies 1.8 Å off the site.", "HSE06 often makes so wide a gap too narrow, by a few tenths of an eV or, in the widest, by over 2 eV, so levels may lie further from one edge or both than is given, and one just inside the true gap may be missed."]}, "run_times": {"this_property": ["Our DFT code, r²SCAN single point (24 atoms, 24 k-points): 16 s on 4 vCPUs (AMD EPYC).", "Our DFT code, HSE06 single point with band energies (24 atoms, 16 k-points, bands at 2 k-points): 69 s on 16 vCPUs (AMD EPYC).", "Our DFT code, r²SCAN single point with band energies (24 atoms, 54 k-points, bands at 4 k-points): 33 s on 4 vCPUs (AMD EPYC).", "Our DFT code, r²SCAN DFPT Γ-point phonons, permittivity and Born charges with their ground state (24 atoms, 24 k-points, further k-points of its own for the field's response): 78 s on 16 vCPUs (AMD EPYC).", "pydefect, finite-size charge corrections, 14 runs: 2 to 3 s each on 4 vCPUs (AMD EPYC), summing to 32 s.", "Its runs, timed or not, include those on the perfect crystal, and the semilocal search for the defect's structures."]}}